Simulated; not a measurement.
{"formula": "Bi2CoO6", "space_group": "P4_2/mnm", "property": "Bader charges", "method": {"name": "r²SCAN+U (U = 2.3 eV on Co), with Bader's analysis of the density", "program": "our DFT code", "known_error": "In our tests on over 100 crystals, our DFT code's and VASP's mean charges of an element differed by 0.01 e in the median, and by about 0.3 e at most, in perchlorates, where our DFT code's match a calculation with all the electrons."}, "notes": ["A Bader charge is not an oxidation state: in a salt it's usually smaller, and in an alloy it also counts how the atoms share the space.", "Our own script averages the atoms' charges, and gives any maximum of the density on a bond between two like atoms of a non-metal or metalloid to those atoms.", "Electrons between the atoms, as in an electride, count as an atom's unless the density has a maximum there.", "The values leave out spin–orbit coupling.", "The remaining notes are on the crystal's structure and ground state.", "r²SCAN+U can choose the wrong magnetic order, or give one to a crystal that really has none."], "caution": "The crystal's structure or ground state is in some doubt; see the notes after the results.", "values": {"mean_charges_e": {"Bi": 2.6, "Co": 1.52, "O": -1.12}, "mean_basin_volumes_Å3": {"Bi": 13.0, "Co": 8.9, "O": 13.3}}, "structure": {"cell": {"a": 4.829, "c": 9.834}, "sites": [["Bi", "4e", 0, 0, 0.3333], ["Co", "2a", 0, 0, 0], ["O", "4f", 0.3002, 0.3002, 0], ["O", "8j", 0.3093, 0.3093, 0.3358]], "relaxed_in": "r²SCAN+U (U = 2.3 eV on Co)", "starting_structure": "a calculated one from the Alexandria database"}, "ground_state": {"method": "r²SCAN+U", "program": "our DFT code", "energy_above_hull_meV_per_atom": 44, "magnetic_order": "antiferromagnetic"}, "notes_on_the_results": {"notes": ["The remaining notes are on the crystal's structure and ground state.", "The crystal comes out as a metal with its U, which suits insulators: a U favours moments, and an order of charges or orbitals that would open a gap can be missed."]}, "run_times": {"this_property": ["Our DFT code, r²SCAN+U single point with Bader charges (36 atoms, 192 k-points, spin-polarised): 68 s on 16 vCPUs (AMD EPYC)."]}}